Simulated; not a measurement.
{"series": "Core levels after adsorption of the compounds MCl3 on hydroxylated monoclinic HfO₂(-111), with 2.3 terminal OH and 2.3 bridging OH per nm²", "what_changes": "the central atom M", "about": "These values are gathered from the members' own records, and the series may have further members that aren't given here. A pair of members is compared in the methods that have both. The methods disagree on it if two put it in opposite orders, each by more than any stated margin, and it's otherwise too close to tell if one is within that margin. Signs are counted likewise. A percentage is null where the mean size is within the margin. Agreement between methods doesn't show that they're right.", "quantities": [{"quantity": "shift of the named atom's line from the free molecule's, in eV", "methods_and_checks": ["Plane-wave PAW DFT in VASP 6.6.1, as the difference of total energies with and without a core hole, corrected on a surface for the hole's periodic images. Each functional takes the same structure, which r²SCAN+rVV10 in our DFT code relaxed, mostly from a learned potential's proposal. Each element's binding energies are tied to one measured line, so the functionals' agreement on their size shows little, and it's their changes between members that test them. The runs have a frozen core, and on our test molecules r²SCAN's 2p shifts of Al, Si, P and S were on average 6 to 7% larger than all-electron PySCF's, by up to 0.6 eV, and some metals' were off by as large a share or more. A small shift whose initial- and final-state parts nearly cancel can be off by a larger one. A member with unlike atoms of an element gives the sort that its note names. Unless the quantity names an element, that atom can be of another element from one member to the next, as the one that binds comes first. Outside metals each face has its own zero, its vacuum level, so a change of binding energy between faces includes that of their potentials, and spectra wouldn't show it as it stands. Members can differ in their site and coverage, and their own records have the known errors."], "members": [{"member": "BCl3", "note": "1s of B in BCl3, bonded to 3 Cl, and to O of the surface; counted from free BCl3's B bonded to 3 Cl; its sort is unchecked against measurements", "r²SCAN": -2.11, "HSE06": -2.14, "PBEsol": -2.12}, {"member": "AlCl3", "note": "2p3/2 of Al in AlCl3, bonded to 3 Cl, and to 2 O of the surface; counted from free AlCl3's Al bonded to 3 Cl; its sort is unchecked against measurements", "r²SCAN": -3.03, "HSE06": -3.06, "PBEsol": -3.08}, {"member": "PCl3", "note": "2p3/2 of P in PCl3, bonded to 3 Cl; counted from free PCl3's P bonded to 3 Cl; its own record has a doubt; its sort is unchecked against measurements. Its energy was slow to settle, probably as electrons drifted into a level that the hole pulls down, so every functional's value may include some or all of that transfer.", "HSE06": -0.89, "PBEsol": -1.12}, {"member": "InCl3", "note": "3d5/2 of In in InCl3, bonded to 3 Cl, and to 2 O of the surface; counted from free InCl3's In bonded to 3 Cl; its sort is unchecked against measurements", "r²SCAN": -2.94, "HSE06": -2.94, "PBEsol": -2.99}]}, {"quantity": "Cl 2p3/2 binding energy from the clean face's vacuum level, in eV", "methods_and_checks": ["Plane-wave PAW DFT in VASP 6.6.1, as the difference of total energies with and without a core hole, corrected on a surface for the hole's periodic images. Each functional takes the same structure, which r²SCAN+rVV10 in our DFT code relaxed, mostly from a learned potential's proposal. Each element's binding energies are tied to one measured line, so the functionals' agreement on their size shows little, and it's their changes between members that test them. The runs have a frozen core, and on our test molecules r²SCAN's 2p shifts of Al, Si, P and S were on average 6 to 7% larger than all-electron PySCF's, by up to 0.6 eV, and some metals' were off by as large a share or more. A small shift whose initial- and final-state parts nearly cancel can be off by a larger one. A member with unlike atoms of an element gives the sort that its note names. Unless the quantity names an element, that atom can be of another element from one member to the next, as the one that binds comes first. Outside metals each face has its own zero, its vacuum level, so a change of binding energy between faces includes that of their potentials, and spectra wouldn't show it as it stands. Members can differ in their site and coverage, and their own records have the known errors."], "members": [{"member": "BCl3", "note": "2p3/2 of Cl in BCl3, bonded to B, and to Hf of the surface; its sort is unchecked against measurements", "r²SCAN": 204.14, "HSE06": 204.13, "PBEsol": 204.14}, {"member": "AlCl3", "note": "2p3/2 of Cl in AlCl3, bonded to Al, and to Hf of the surface; its sort is unchecked against measurements", "r²SCAN": 203.82, "HSE06": 203.82, "PBEsol": 203.82}, {"member": "PCl3", "note": "2p3/2 of Cl in PCl3, bonded to P, and to Hf of the surface; its sort is unchecked against measurements", "r²SCAN": 205.53, "HSE06": 205.56, "PBEsol": 205.44}, {"member": "GaCl3", "note": "2p3/2 of Cl in GaCl3, bonded to Ga, and to Hf of the surface; its sort is unchecked against measurements", "r²SCAN": 204.32, "HSE06": 204.33, "PBEsol": 204.28}, {"member": "InCl3", "note": "2p3/2 of Cl in InCl3, bonded to In, and to Hf of the surface; its sort is unchecked against measurements", "r²SCAN": 203.75, "HSE06": 203.76, "PBEsol": 203.75}], "agreement": {"margin": 0.1, "all methods": {"on_each_member's_sign": {"agree": 5, "disagree": 0}, "on_each_pair's_order": {"agree": 9, "disagree": 0, "too_close_to_tell": 1}}, "HSE06 against r²SCAN": {"on_each_member's_sign": {"agree": 5, "disagree": 0}, "on_each_pair's_order": {"agree": 9, "disagree": 0, "too_close_to_tell": 1}, "mean_difference": 0.008, "mean_absolute_difference_as_percent_of_the_mean_size": 0.0, "mean_absolute_difference_in_changes_between_members_as_percent_of_their_mean_size": 2.2}, "PBEsol against r²SCAN": {"on_each_member's_sign": {"agree": 5, "disagree": 0}, "on_each_pair's_order": {"agree": 9, "disagree": 0, "too_close_to_tell": 1}, "mean_difference": -0.026, "mean_absolute_difference_as_percent_of_the_mean_size": 0.0, "mean_absolute_difference_in_changes_between_members_as_percent_of_their_mean_size": 5.4}}}, {"quantity": "shift from the substrate's own line, of a surface atom that the species has changed, in eV", "methods_and_checks": ["Plane-wave PAW DFT in VASP 6.6.1, as the difference of total energies with and without a core hole, corrected on a surface for the hole's periodic images. Each functional takes the same structure, which r²SCAN+rVV10 in our DFT code relaxed, mostly from a learned potential's proposal. Each element's binding energies are tied to one measured line, so the functionals' agreement on their size shows little, and it's their changes between members that test them. The runs have a frozen core, and on our test molecules r²SCAN's 2p shifts of Al, Si, P and S were on average 6 to 7% larger than all-electron PySCF's, by up to 0.6 eV, and some metals' were off by as large a share or more. A small shift whose initial- and final-state parts nearly cancel can be off by a larger one. A member with unlike atoms of an element gives the sort that its note names. Unless the quantity names an element, that atom can be of another element from one member to the next, as the one that binds comes first. Outside metals each face has its own zero, its vacuum level, so a change of binding energy between faces includes that of their potentials, and spectra wouldn't show it as it stands. Members can differ in their site and coverage, and their own records have the known errors."], "members": [{"member": "BCl3", "note": "4f7/2 of surface Hf bonded to 6 O, and to Cl of the species; its sort is unchecked against measurements", "r²SCAN": 0.07, "HSE06": 0.09, "PBEsol": 0.07}, {"member": "AlCl3", "note": "4f7/2 of surface Hf bonded to 6 O, and to Cl of the species; its sort is unchecked against measurements", "r²SCAN": 0.22, "HSE06": 0.24, "PBEsol": 0.2}, {"member": "PCl3", "note": "4f7/2 of surface Hf bonded to 6 O, and to Cl of the species; its sort is unchecked against measurements", "r²SCAN": 0.15, "HSE06": 0.17, "PBEsol": 0.14}, {"member": "GaCl3", "note": "4f7/2 of surface Hf bonded to 6 O, and to Cl of the species; its sort is unchecked against measurements", "r²SCAN": 0.09, "HSE06": 0.11, "PBEsol": 0.07}, {"member": "InCl3", "note": "1s of surface O bonded to H and Hf, and to In of the species; its sort is unchecked against measurements", "r²SCAN": 1.5, "HSE06": 1.49, "PBEsol": 1.34}], "agreement": {"margin": 0.1, "all methods": {"on_each_member's_sign": {"agree": 3, "disagree": 0, "too_close_to_tell": 2}, "on_each_pair's_order": {"agree": 6, "disagree": 0, "too_close_to_tell": 4}}, "HSE06 against r²SCAN": {"on_each_member's_sign": {"agree": 3, "disagree": 0, "too_close_to_tell": 2}, "on_each_pair's_order": {"agree": 6, "disagree": 0, "too_close_to_tell": 4}, "mean_difference": 0.014, "mean_absolute_difference_as_percent_of_the_mean_size": 4.4, "mean_absolute_difference_in_changes_between_members_as_percent_of_their_mean_size": 2.0}, "PBEsol against r²SCAN": {"on_each_member's_sign": {"agree": 3, "disagree": 0, "too_close_to_tell": 2}, "on_each_pair's_order": {"agree": 6, "disagree": 0, "too_close_to_tell": 4}, "mean_difference": -0.042, "mean_absolute_difference_as_percent_of_the_mean_size": 10.3, "mean_absolute_difference_in_changes_between_members_as_percent_of_their_mean_size": 11.0}}}]}